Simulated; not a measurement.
{"formula": "RhCuGa2", "space_group": "Cmme", "property": "plasma frequency and Fermi velocity", "method": {"name": "r²SCAN", "program": "The DFT code and BoltzTraP2 26.3.1", "known_error": "In our tests on 28 metals, its plasma frequencies missed the measured ones by 13% in the median and were mostly too high, most of all in the magnets Fe and FeSn, at 1.7 and 2.6 times the measured."}, "notes": ["BoltzTraP2 interpolated the bands from 815 irreducible k-points. The sums over the Fermi surface are at 300 K, without spin–orbit coupling. The plasma frequency is Drude's, unscreened. All electrons are taken to have one mean free path λ, which isn't calculated. Correlations that make electrons heavier are left out."], "structure": {"cell": {"a": 5.092, "b": 8.175, "c": 5.157}, "sites": [["Rh", "4g", 0, 0.25, 0.3174], ["Cu", "4a", 0.25, 0, 0], ["Ga", "4b", 0.25, 0, 0.5], ["Ga", "4g", 0, 0.25, 0.8266]], "relaxed_in": "r²SCAN", "starting_structure": "a calculated one, made by putting other elements into a structure from the Materials Project or the Crystallography Open Database and relaxing it with the learned potential PET-OMat"}, "values": {"plasma_frequency_eV": 2.29, "rms_fermi_velocity_1e5_m_per_s": 5.0, "resistivity_times_mean_free_path_1e-16_ohm_m2": 53.9, "lowest_plasma_frequency_eV": 2.12, "highest_plasma_frequency_eV": 2.51, "resistivity_times_mean_free_path_along_best_axis_1e-16_ohm_m2": 38.8, "resistivity_times_mean_free_path_along_worst_axis_1e-16_ohm_m2": 78.7}, "ground_state": {"method": "r²SCAN", "program": "dft", "energy_above_hull_meV_per_atom": 0, "magnetic_order": "none"}, "notes_on_the_results": {"notes": ["The plasma frequency is 2.51 eV along a, 2.23 along c and 2.12 along b, with a root mean square of 2.29. On their own k-mesh, these sums have 0.11 states per eV and atom at the Fermi level.", "The resistivity times λ is 38.8 × 10⁻¹⁶ Ω m² along a, 58.0 along b and 78.7 along c, with a harmonic mean of 53.9."]}, "run_times": {"this_property": ["r²SCAN single point with band energies (8 atoms, 448 k-points, bands at 138 k-points): 18 s on 4 vCPUs (AMD EPYC).", "r²SCAN single point with band energies, 4 runs (8 atoms, 448 k-points): from 9 s (bands at 310 k-points) to 14 s (bands at 815 k-points) on 16 vCPUs (AMD EPYC), summing to 49 s.", "BoltzTraP2, band interpolation and Boltzmann transport, 3 runs (8 atoms, 4 bands): from 6 s (138 irreducible k-points) to 8 s (815 irreducible k-points) on 4 vCPUs (Intel Xeon), summing to 20 s.", "Together these used 16 vCPU-minutes."]}}